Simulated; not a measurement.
{"formula": "Sn3S4", "space_group": "R-3m", "property": "electric field gradients and quadrupole couplings", "method": {"name": "r²SCAN+rVV10", "program": "dft", "known_error": "In our tests on 74 crystals, 83 quadrupole couplings of various elements lay typically 10% from the measured ones, and within 25% four times in five, though small ones can be far off."}, "notes": ["The gradients are for atoms at rest. Vzz is the tensor's principal value of largest size. A coupling is the size of eQVzz/h, for the isotope's tabulated quadrupole moment Q (Stone, IAEA, INDC(NDS)-0833, 2021). A site's number counts its element's sites in the structure's order.", "Spin–orbit coupling is left out, which can move the gradients at and beside Sn. In our tests it moved some heavy elements' by next to nothing, and Bi's in Bi₂Se₃ by over half."], "caution": "Some of these results are doubtful; see the notes after them.", "values": {"sites": {"Sn1": {"Vzz_1e21_V_per_m2": -0.83, "asymmetry": 0.0}, "Sn2": {"Vzz_1e21_V_per_m2": -2.32, "asymmetry": 0.0}, "S1": {"Vzz_1e21_V_per_m2": -3.28, "asymmetry": 0.0, "Vzz_axis": "along c", "isotope": "33S", "quadrupole_coupling_size_MHz": 5.5, "highest_NQR_line_MHz": 2.75}, "S2": {"Vzz_1e21_V_per_m2": -1.44, "asymmetry": 0.0, "Vzz_axis": "along c", "isotope": "33S", "quadrupole_coupling_size_MHz": 2.41, "highest_NQR_line_MHz": 1.21}}}, "structure": {"cell": {"a": 3.913, "c": 37.184}, "sites": [["Sn", "3a", 0, 0, 0], ["Sn", "6c", 0, 0, 0.2407], ["S", "6c", 0, 0, 0.1283], ["S", "6c", 0, 0, 0.3748]], "relaxed_in": "r²SCAN+rVV10", "starting_structure": "a calculated one from the Alexandria database"}, "ground_state": {"method": "r²SCAN+rVV10", "program": "dft", "energy_above_hull_meV_per_atom": 97, "magnetic_order": "none"}, "notes_on_the_results": {"notes": ["By Löwdin's projections, S1's p orbital along the axis of Vzz holds 1.60 electrons, and the two across it 1.46 each on average; S2's p orbital along the axis of Vzz holds 1.54 electrons, and the two across it 1.50 each on average. These counts move charge from anions to cations, so they compare only between sites with like neighbours, and to about 0.03 electron. In our tests an imbalance of under 0.2 electron followed the gradient poorly.", "At Sn1 and Sn2, a coarser mesh of k-points may change the gradient by up to a quarter, or by 0.04 × 10²¹ V/m² where it is small."]}, "run_times": {"this_property": ["r²SCAN+rVV10 single point with electric field gradients, 2 runs (7 atoms): 7 s (1,352 k-points) and 10 s (2,646 k-points) on 16 vCPUs (AMD EPYC).", "r²SCAN+rVV10 single point (7 atoms, 675 k-points): 12 s on 4 vCPUs (AMD EPYC).", "Together these used 5.3 vCPU-minutes."]}}